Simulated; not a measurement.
{"property": "capture of carriers at a defect's level", "host": "Hf₀.₅Zr₀.₅O₂ in hafnia's polar orthorhombic form, with Hf and Zr in alternate (001) planes", "formula": "HfZrO4", "space_group": "Pc", "defect": "Al on a site of Hf next to Ta on a site of Hf", "symbol": "Al_Hf–Ta_Hf", "level": "(-1/-2)", "method": "Every value is calculated by DFT, and not measured, in our plane-wave PAW DFT code. Each is under its method's name: the screened hybrid HSE06; DD-r²SCAN, which is r²SCAN with a share of 1/ε∞ = 0.205 of unscreened exact exchange; the middle-range hybrid HISS; or plain r²SCAN, whose gap is too narrow. The cell has 144 sites, on r²SCAN's lattice, with one mean-value k-point and smooth cutoffs centred on 510 eV (HSE06 and HISS) and 540 eV (DD-r²SCAN and r²SCAN). Each charge's start came from a search of many sites, shapes and spins in r²SCAN and HSE06, on an earlier build. HSE06 relaxed those starts. To find two states that a downhill path joins, one charge's structure is then given the other charge and relaxed. Each method relaxed both states at those spins, and followed each along the line through the minima, with closed shells kept unpolarised. Lower electronic states were searched for at both minima's structures, and not at the other points. The points take a looser SCF tolerance than the default, which moved a test's energy by under 0.2 meV. Where the carrier leaves its orbital on the defect, the difference of the two curves is extended as a straight line. Levels have Kumagai and Oba's correction (Phys. Rev. B 89, 195205), and count from that method's own band edges. The ions beyond the cell are added, as a second vibration that a point charge displaces, to the relaxation energies, Huang–Rhys factors, light, barriers and cross-sections. Cross-sections follow Alkauskas, Yan and Van de Walle (Phys. Rev. B 90, 075202), on each method's anharmonic curves. All take HSE06's electron–phonon coupling with the bands within 26 meV of the edge, uncorrected for the cell's charge, and a point charge's Sommerfeld factor at HSE06's harmonic mean mass. That analysis is by our own code. There is no spin–orbit coupling, dispersion term, vibrational entropy or narrowing of the gap by vibrations.", "lab_check": {"result": "This kind missed most of the marks that were set before it was compared with measurements. Only its levels passed. The figures are HSE06's, mostly for Si, Ge and GaN, and no gate oxide or silicon nitride was checked.", "levels": "Passed in HSE06 and DD-r²SCAN, and missed in the other two. 55 of 57 were found, and missed by 0.13 eV on average (10% of the gap), and by up to 0.67. DD-r²SCAN's missed by 0.13, HISS's by 0.18 and r²SCAN's by 0.28. Differences within a host missed by 0.14 eV, which is 90% of their mean size, though those over 0.2 eV had the right sign in 93% of pairs. The only three in oxides (Ga₂O₃ and ZnO) were all about 0.4 eV too shallow (34 to 71% of their depth). HSE06's gaps of GaN and AlN are 8% too narrow, and the other hybrids' 5 to 16% too wide. Oxides' gaps may be further off.", "relaxation_energies": "Missed. 20 were too large by 0.17 eV on average (53% of the measured mean), as an offset and not a factor, and the other hybrids' were larger still. In GaN about 0.07 eV of that comes from how the measured ones are defined. Changes within a host were good to 28%, and those over 0.1 eV had the right sign in 96% of pairs. Ten phonon energies were 37% too low, largely as they leave out the ions beyond the cell.", "light": "Missed. All 16 energies were too low, by 0.45 eV on average (17%; DD-r²SCAN's missed by 12% and HISS's by 11%) and by up to 1.3 in ZnO, though changes over 0.2 eV within a host all had the right sign. Ten widths in GaN were within 11% on average, but their order was unreliable.", "cross_sections": "Missed badly. 30 of 44 got a value. The 16 that release under three times their relaxation energy were off by a median factor of 10, and by up to 10⁵. The other 14 were off by a median factor of about 6,000, and by up to 10¹⁰ or more, nearly all too low, as were all 7 at attractive centres.", "barriers": "Missed. The cross-sections' own had a value for only 11, which missed by 0.02 eV on average, or as much as their size. Of the 16 classical barriers on the curves, 8 were under 0.1 eV, and the rest were 0.12 to 2.3 eV. So a high barrier or a small cross-section here doesn't show that the real capture is slow."}, "known_error": "A random sample, of 69 levels of 25 defects, was repeated in HSE06 in a cell about twice as large, at one k-point. In gaps over 2 eV the levels moved by 0.3% of the gap on average, the relaxation energies by 1.5% of their mean and the barriers by 5% of theirs. In narrower gaps those were 1.3%, 7% and 27%, the last mostly in a few cases. Cross-sections typically moved under twofold, but at worst by over 10⁵ (in Ge). By the later, fuller set of those repeats, about one in nine distances between the minima, and one in seven Huang–Rhys factors, moved by 10% or more. Searching 26 crossings in all coordinates changed their barriers by about 20% of their mean, and lowered 5 by over 0.1 eV. In a small cell, VASP's HSE06 repeated 172 sums of the two relaxation energies to 0.3% of their mean in the wider gaps, and to 0.5% in the narrower. In one more it ended in another electronic state, and was 55% higher. A barrier that rests on an extended curve is rough. Searching 61 defects again, with three times the random moves, found a lower state at 7 of their 183 stable charges (4%).", "definitions": "Q is the mass-weighted distance along the straight line from the higher charge's minimum (x = 0) to the lower's (x = 1). A charge's relaxation energy is its energy at the other's structure above its own minimum. Its phonon energy is from the cell's curvature along Q about that minimum, and its Huang–Rhys factor counts the phonons in its relaxation. A barrier on the curves is the least classical energy at which the two states meet, with the carrier at its band's edge. Tunnelling or a crossing off the line can make a real activation energy far lower, and a repulsive centre's field adds to it. Marcus's is (released − λ)²/4λ, for the mean relaxation energy λ, where the two are within twofold. A capture is inverted if it releases more than the final charge's relaxation energy. Light's energies are vertical ones, between the level and that band's edge. They're given where they lie in the gap and both charges keep the carrier on the defect, and don't show that it glows. A width is at half height, for a Gaussian. It takes one vibration along the line for all those in the cell, and so is narrower than they would give wherever soft and stiff ones both take part. A cross-section is for direct capture by many phonons alone, into one final structure, and is the coefficient over √(3kT/m), with the density-of-states mass. It leaves out capture through excited or hydrogen-like states, other vibrations, Auger capture and light, so a real one can be far larger. The carrier is taken to be in its band, though many oxides trap holes by themselves. A host's atom between the sites, with an empty site beside it, has sometimes just swung aside by about 1 Å, with its bonds whole. A small v is a vacancy.", "notes_with_values_in_HSE06_unless_they_name_another_method": ["In this host HSE06 traps a hole with no defect, about 0.35 eV from its band's edge. So a defect binds one only by as much as its level is deeper than that.", "Some of these results are doubtful; see the notes after them."], "band_gap_eV": {"HSE06": 5.62, "DD-r²SCAN": 6.33, "HISS": 6.49, "r²SCAN": 4.47}, "level_above_valence_band_eV": {"HSE06": 5.51, "DD-r²SCAN": 5.87, "HISS": 6.18, "r²SCAN": 4.59}, "distance_between_the_minima_u½Å": {"HSE06": 1.71, "DD-r²SCAN": 1.7, "HISS": 3.48, "r²SCAN": 1.41}, "longest_move_of_an_atom_Å": {"HSE06": 0.14, "DD-r²SCAN": 0.16, "HISS": 0.45, "r²SCAN": 0.09}, "part_of_each_relaxation_energy_from_ions_beyond_the_cell_eV": 0.29, "states": [{"charge": -1, "net_spin_μB": 1, "structure_in_HSE06": "One Al lies on a 7-fold site of Hf, with 6 O at 1.89 to 2.12 Å. One Ta lies on a 7-fold site of Hf, with 7 O at 1.97 to 2.34 Å. Those two atoms are 3.74 Å apart.", "relaxation_energy_eV": {"HSE06": 0.8, "DD-r²SCAN": 0.88, "HISS": 1.02, "r²SCAN": 0.54}, "phonon_energy_meV": {"HSE06": 39, "DD-r²SCAN": 42, "HISS": 29, "r²SCAN": 32}, "Huang_Rhys_factor": {"HSE06": 17.0, "DD-r²SCAN": 18.0, "HISS": 29.0, "r²SCAN": 11.0}}, {"charge": -2, "net_spin_μB": 2, "structure_in_HSE06": "One Al lies on a 7-fold site of Hf, with 6 O at 1.89 to 2.12 Å. One Ta lies on a 7-fold site of Hf, with 7 O at 2.05 to 2.36 Å. Those two atoms are 3.70 Å apart.", "relaxation_is_a_rough_one_from_an_extended_curve_in": "HSE06, DD-r²SCAN, HISS and r²SCAN", "relaxation_energy_eV": {"HSE06": 0.69, "DD-r²SCAN": 0.74, "HISS": 0.89, "r²SCAN": 0.48}, "phonon_energy_meV": {"HSE06": 34, "DD-r²SCAN": 38, "HISS": 25, "r²SCAN": 24}, "Huang_Rhys_factor": {"HSE06": 15.0, "DD-r²SCAN": 15.0, "HISS": 28.0, "r²SCAN": 11.0}}], "electron_capture": {"reaction": "Al_Hf–Ta_Hf(-1) + e⁻ → Al_Hf–Ta_Hf(-2)", "centre": "repulsive", "energy_released_eV": {"HSE06": 0.11, "DD-r²SCAN": 0.47, "HISS": 0.32, "r²SCAN": -0.12}, "barrier_rests_on_an_extended_curve_in": "HSE06, DD-r²SCAN and r²SCAN", "barrier_on_the_curves_eV": {"DD-r²SCAN": 0.03}, "Marcus's_barrier_eV": {"HSE06": 0.14, "DD-r²SCAN": 0.04, "HISS": 0.11, "r²SCAN": 0.2}, "absorbed_light_that_frees_the_carrier_eV": {"HSE06": 0.91, "DD-r²SCAN": 1.35, "HISS": 1.34, "r²SCAN": 0.42}, "direct_multiphonon_cross_section_at_300_K_cm²": {"HSE06": 1.7e-18, "DD-r²SCAN": 9.7e-17, "r²SCAN": 5.5e-20}, "its_range_among_the_hybrids_in_decades": 1.8, "in_HSE06": {"coupling_eV_per_u½Å": 0.043, "coupling_taken_at": "Al_Hf–Ta_Hf(-2)", "Sommerfeld_factor_at_300_K": 0.015, "coefficient_at_300_K_cm³_per_s": 1.5e-11, "cross_section_cm²": {"150 K": 8.7e-20, "450 K": 7.7e-18}, "its_activation_energy_near_300_K_eV": 0.11}}, "hole_capture": {"reaction": "Al_Hf–Ta_Hf(-2) + h⁺ → Al_Hf–Ta_Hf(-1)", "centre": "attractive", "energy_released_eV": {"HSE06": 5.51, "DD-r²SCAN": 5.87, "HISS": 6.18, "r²SCAN": 4.59}, "barrier_rests_on_an_extended_curve_in": "HSE06, DD-r²SCAN, HISS and r²SCAN", "barrier_on_the_curves_eV": {"HSE06": "over 2.5", "DD-r²SCAN": "over 2.5", "HISS": "over 2.5", "r²SCAN": "over 2.5"}, "Marcus's_barrier_eV": {"HSE06": "over 2.5", "DD-r²SCAN": "over 2.5", "HISS": "over 2.5", "r²SCAN": "over 2.5"}, "emitted_light_eV": {"HSE06": 4.71, "DD-r²SCAN": 4.98, "HISS": 5.15, "r²SCAN": 4.05}, "its_width_at_0_K_eV": {"HSE06": 0.5, "DD-r²SCAN": 0.53, "HISS": 0.46, "r²SCAN": 0.44}, "doubts_on_the_cross_section": "In HSE06 the capture releases over three times its relaxation energy, where one vibration gives far too little, and other routes usually take over. The coupling along the line is very weak, as it is where symmetry forbids it, so other vibrations, or a band just past the edge, may carry the capture. An attractive centre often captures much faster through its hydrogen-like states.", "direct_multiphonon_cross_section_at_300_K_cm²": {"HSE06": "under 1e-24", "DD-r²SCAN": "under 1e-24", "r²SCAN": "under 1e-24"}, "in_HSE06": {"coupling_eV_per_u½Å": 0.0011, "coupling_taken_at": "Al_Hf–Ta_Hf(-2)", "Sommerfeld_factor_at_300_K": 18.0}}, "agreement_between_methods": {"the_level_lies": {"in the gap's upper half": "HSE06, DD-r²SCAN and HISS", "outside the gap": "r²SCAN"}, "the_lower_barrier_on_the_curves_is": {"the electron's": "HSE06, DD-r²SCAN, HISS and r²SCAN"}, "the_electron's_capture_is": {"not inverted": "HSE06, DD-r²SCAN, HISS and r²SCAN"}, "the_hole's_capture_is": {"inverted": "HSE06, DD-r²SCAN, HISS and r²SCAN"}, "range_of_λ_among_the_hybrids_as_percent_of_its_mean": 25}, "atoms_in_HSE06": {"orbital_that_takes_the_carrier": "By Löwdin's projections at x = 0.5 and one k-point, which can make like atoms differ, it has 60% on Ta1 (mostly d), and 5% on the half of the atoms that is furthest from the defect.", "bonds_and_near_distances_that_change_most_Å_from_-1_to_-2": ["O6–Ta1 2.039 → 2.125", "O4–Ta1 1.969 → 2.054", "Hf1–O5 2.388 → 2.307", "O5–Al1 2.036 → 2.112", "Hf2–O6 2.164 → 2.092", "Zr1–O13 2.315 → 2.384"], "columns": "atom | place at x = 0, in Å from the defect's middle | move to x = 1, in Å | moments at x = 0 and 1, in μB | Bader charges likewise", "nearest_atoms": ["Al1 | 1.40 1.25 0.07 | -0.01 0.00 0.01 | 0.00 0.01 | 2.58 2.58", "Ta1 | -1.40 -1.25 -0.07 | 0.01 0.04 0.02 | 0.71 1.29 | 2.69 2.29", "O1 | 1.76 2.13 1.70 | 0.00 0.00 0.01 | 0.00 0.00 | -1.46 -1.46", "O2 | 0.35 2.62 -0.77 | 0.01 0.03 0.03 | 0.00 0.00 | -1.48 -1.48", "O3 | 2.93 2.14 -0.76 | 0.00 -0.02 0.01 | 0.00 0.00 | -1.45 -1.46", "O4 | -0.59 -0.15 -1.49 | 0.10 0.11 0.01 | 0.01 0.04 | -1.31 -1.33", "O5 | 2.10 -0.11 -1.28 | 0.07 -0.05 -0.01 | 0.00 0.00 | -1.46 -1.45", "O6 | -2.33 -2.89 -0.84 | -0.01 -0.07 0.07 | 0.03 0.04 | -1.36 -1.37", "O7 | -0.88 -2.18 1.68 | 0.03 -0.04 0.05 | 0.01 0.02 | -1.36 -1.37", "O8 | -0.08 0.22 1.05 | 0.01 0.03 0.03 | 0.03 0.04 | -1.44 -1.45", "O9 | -2.78 -0.28 1.20 | -0.09 0.00 0.00 | 0.03 0.05 | -1.38 -1.39", "O10 | 2.50 -0.18 1.18 | 0.00 0.00 0.00 | 0.00 0.00 | -1.42 -1.43", "O11 | 0.28 -2.33 -0.83 | 0.01 -0.03 -0.06 | 0.02 0.03 | -1.36 -1.37", "O12 | -3.09 -0.23 -1.33 | 0.01 0.01 -0.03 | 0.01 0.02 | -1.36 -1.37", "Hf1 | 3.82 -1.23 -0.07 | -0.01 0.01 -0.01 | 0.00 0.00 | 2.77 2.77", "Zr1 | -1.72 -3.91 -2.60 | -0.01 0.04 0.05 | 0.02 0.04 | 2.73 2.72", "Zr2 | -1.74 -3.92 2.47 | 0.00 0.01 0.00 | 0.00 0.03 | 2.74 2.72", "Hf2 | -4.04 -3.95 -0.05 | 0.01 0.00 0.01 | 0.01 0.03 | 2.78 2.76", "O13 | -0.12 -4.97 -3.89 | 0.01 0.00 0.00 | 0.00 0.00 | -1.39 -1.39"]}, "curves_in_HSE06": {"columns": "x | Q in u½Å | the cell's energy in eV above its own minimum, of Al_Hf–Ta_Hf(-1) | of Al_Hf–Ta_Hf(-2). Brackets mark a point that the curve leaves out, as one charge's electrons are changing their state there or before it, and a dash one that wasn't obtained.", "points": ["-3.00 | -5.12 | 3.871 | –", "-1.64 | -2.80 | 1.257 | (1.557)", "-1.06 | -1.81 | 0.596 | (0.814)", "-0.52 | -0.88 | 0.142 | (0.378)", "0.00 | 0.00 | 0.000 | (0.234)", "0.25 | 0.43 | 0.033 | (0.196)", "0.50 | 0.85 | 0.131 | 0.096", "0.75 | 1.28 | 0.293 | 0.025", "1.00 | 1.71 | 0.518 | 0.000", "1.60 | 2.73 | 1.299 | 0.153", "2.17 | 3.71 | (2.342) | 0.607", "2.77 | 4.73 | – | 1.402", "3.40 | 5.81 | – | 2.600"]}, "host_crystal": {"primitive_cell_Å": ["0.0000 5.0511 0.0000", "-0.0077 0.0000 5.0781", "5.2654 0.0000 -0.0080"], "supercell_matrix": [[-2, 1, -1], [1, -2, -1], [-1, -2, 1]], "nearest_image_Å": 12.5, "means_over_directions_in_r²SCAN": {"optical_permittivity": 4.88, "static_permittivity": 23.6, "mean_longitudinal_optical_phonon_meV": 83}, "masses_of_one_band_and_valley_in_HSE06": {"electron": {"density_of_states": 1.8, "harmonic_mean": 1.8}, "hole": {"density_of_states": 2.5, "harmonic_mean": 1.7}}}, "notes_on_the_results": {"notes_with_values_in_HSE06_unless_they_name_another_method": ["This Al_Hf–Ta_Hf(-2) lies 0.30 eV above the lowest that was found at that charge, and so is metastable. The level between the two charges' lowest states is at 5.21 eV from the valence band's edge.", "In the search for starts this pair at -2 lay above its separated parts at every Fermi level, so there it isn't bound, and would last only while they can't move.", "In HISS an atom ended over 0.25 Å from its start, so the values are for another structure than HSE06's.", "In r²SCAN the level lies outside the gap, so one of the two charges would give up its carrier to a band.", "With no defect, this host traps electrons in HSE06, and this level is little deeper than that, if at all. "]}, "run_times": ["HSE06 relaxation and search for lower electronic states in our DFT code, 4 runs (144 atoms): 39 to 111 s each on one H100.", "HSE06 in our DFT code: both charges' relaxations, the points of both curves, and the searches for lower electronic states (144 atoms): 384 s on one H100.", "HSE06 relaxation of the perfect supercell, and band edges in the primitive cell, in our DFT code (144 atoms): 24 s on one H200.", "HSE06 electron–phonon couplings with the band edges in our DFT code (144 atoms): 111 s on one H100.", "DD-r²SCAN in our DFT code: both charges' relaxations, the points of both curves, and the searches for lower electronic states (144 atoms): 445 s on one H100.", "DD-r²SCAN relaxation of the perfect supercell, and band edges in the primitive cell, in our DFT code (144 atoms): 24 s on one H200.", "HISS in our DFT code: both charges' relaxations, the points of both curves, and the searches for lower electronic states (144 atoms): 464 s on one H100.", "HISS relaxation of the perfect supercell, and band edges in the primitive cell, in our DFT code (144 atoms): 34 s on one H200.", "r²SCAN in our DFT code: both charges' relaxations, the points of both curves, and the searches for lower electronic states (144 atoms): 1,185 s on 32 vCPUs (Intel Xeon 6975P-C).", "r²SCAN relaxation of the perfect supercell, and band edges in the primitive cell, in our DFT code (144 atoms): 17 s on 32 vCPUs (AMD EPYC)."]}